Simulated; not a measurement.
{"material": "amorphous SiO₂/largely crystalline HfO₂ with an oxide layer of 75% Sc and 25% Zr", "family": "dipole layers between amorphous silica and largely crystalline hafnia", "design": {"dopant": "Sc", "codopant": "Zr", "share": 25}, "added_cations_1e14_per_cm2": {"Sc": 5.44, "Zr": 1.81}, "method": "Learned potentials made this structure. NEP89 quenched the two films, and PET-MAD relaxed them, and then, with every mass set to 25 u, melted the middle of the stack at 5000 K, held it at 3200 K for 4.5 ps, cooled it to 1400 K in 9 ps and then to 100 K, and relaxed it. r²SCAN at 500 eV (PAW, Γ point, dipole correction) then relaxed it for up to 12 steps, towards 0.12 eV/Å. Atoms tagged 0 stayed where the potentials put them, and those tagged 2 moved as one body. The undoped stacks' and crystalline oxides' values were calculated beforehand in the DFT code, with the same PAW files. A threshold shift is the vacuum step of a blank, which is the same stack with a layer of HfO₂, less this stack's.", "check_against_measurements": "This method missed its check: for six elements, differences between mean shifts were 0.32 V off, where 0.25 was allowed and predicting no change gives 0.44. That supports a large change's direction, and not its size. The other quantities are unchecked. Measured with Sc alone, in other stacks: −0.05 V for a whole film of its oxide, with fixed charge taken out (Adachi et al., ECS Transactions 11(4), 157, 2007). No measured shift was compared for Zr.", "limits": "There is no silicon channel, gate metal or fixed charge, and the layer was put at the interface by hand. The potentials have no explicit long-range electrostatics. PET-MAD's energies favour large dipoles more than r²SCAN's do, so it probably exaggerates differences between layers. The slab's free faces can set its gap. The melt's height is fixed by an assumed volume for each oxide, which the added thickness mostly repeats.", "note": "This is one small glass. Its step scatters from glass to glass by 0.6 to 1.2 V, depending on the layer, so only the mean of many is a prediction. A state's shares are as the DFT code divides it among the atoms, and another division would give other shares.", "zero_of_the_shifts": "The blank only adds HfO₂ to HfO₂, which should shift nothing, yet its vacuum step lies 0.26 ± 0.05 V from that of the stack with no layer, for an unknown cause. So the zero of these shifts is unsure by about that much, and those from the blank were mostly more negative than the measured ones. This layer's mean shift is negative from the blank and positive from the stack with no layer, so the calculation doesn't show which way it moves a threshold.", "threshold_shift_of_all_cells_V": {"mean": -0.124, "standard_error": 0.065, "cells": 127, "mean_from_the_stack_with_no_layer": 0.14}, "r2SCAN": {"vacuum_step_hafnia_less_silica_eV": -1.977, "slab_gap_eV": 4.158, "highest_filled_state_shares": {"Si": 0.03, "O": 0.95, "Hf": 0.0, "Sc": 0.02, "Zr": 0.01}, "lowest_empty_state_shares": {"Si": 0.0, "O": 0.41, "Hf": 0.55, "Sc": 0.01, "Zr": 0.03}, "threshold_shift_V": 0.469, "largest_force_left_eV_per_angstrom": 0.397, "dopants": {"Sc": {"effective_coordination_number": 4.87, "oxygen_bond_angstrom": 2.06, "share_of_its_oxygens_on_Si": 0.48, "share_of_its_oxygens_on_Hf": 0.6}, "Zr": {"effective_coordination_number": 4.92, "oxygen_bond_angstrom": 2.071, "share_of_its_oxygens_on_Si": 0.33, "share_of_its_oxygens_on_Hf": 0.67}}, "Si_O_Si_bridges": 40, "oxygens_on_one_Si": 16, "O_O_bonds": 0}, "structure_from_the_learned_potentials": {"cell_angstrom": [10.5, 10.5, 29.0], "elements": "Si O O O O O O Si O Si O O Si O Si Si O O O O O O O Si O Si Si Si O Si O O Si O Si O O O Si Si O O O O O O Si Si O O O O O O Si Si O O O O O Si Si O O O O Si O Si O Si O Hf Hf O Hf Hf Hf O O Hf Hf O O Hf Hf O Hf O O O O O O O Hf O Hf Hf O O O Hf O O O O O O Hf O O Hf O O O Hf O O O Hf O O O Hf O Hf O O O O O O O Hf Hf O Hf Hf O O O O Sc Sc O O O Zr O Sc O Zr Sc O O O O Sc O O O O Sc", "tags": "000101010101000101100110101010011100000101101001111000110010110010111110122221212221221211212122211112212211221111111222222112211121212112212111111111111111111111111", "positions_angstrom": [[4.192, 7.309, 6.364], [10.113, 2.678, 7.04], [5.676, 0.878, 5.242], [3.762, 4.916, 12.263], [7.445, 2.252, 6.748], [7.378, 8.128, 12.405], [2.158, 2.069, 6.519], [5.85, 8.456, 11.861], [2.629, 6.923, 6.137], [2.268, 5.841, 16.752], [1.363, 6.406, 8.465], [1.393, 5.091, 10.69], [7.486, 5.762, 8.699], [6.693, 7.176, 8.586], [5.198, 10.013, 6.061], [8.304, 0.346, 9.905], [8.448, 8.192, 6.498], [7.813, 5.112, 10.145], [0.045, 7.472, 10.461], [10.499, 6.681, 6.097], [5.989, 3.708, 5.374], [2.05, 2.514, 11.011], [9.969, 3.471, 10.593], [3.377, 1.341, 7.314], [2.668, 7.159, 10.863], [1.363, 6.176, 6.837], [0.38, 10.429, 11.812], [5.959, 2.256, 6.124], [4.247, 1.099, 11.01], [1.162, 3.162, 7.2], [6.44, 9.789, 7.083], [9.442, 5.626, 12.174], [1.072, 3.594, 10.266], [9.512, 0.053, 10.947], [8.837, 1.728, 7.345], [5.156, 6.067, 6.005], [8.263, 9.516, 8.901], [6.666, 4.734, 7.745], [5.213, 7.354, 9.202], [1.426, 1.29, 14.148], [4.788, 8.552, 5.458], [1.743, 10.451, 10.919], [4.792, 6.038, 10.044], [4.737, 2.256, 7.225], [6.943, 0.712, 10.763], [1.644, 3.34, 8.756], [6.424, 5.077, 6.15], [5.658, 0.855, 11.788], [2.526, 2.456, 14.132], [3.739, 6.067, 16.01], [0.539, 1.243, 15.557], [8.926, 6.031, 8.015], [8.643, 1.626, 8.953], [3.774, 10.405, 6.73], [3.933, 6.279, 11.445], [8.812, 4.445, 11.292], [4.245, 7.67, 7.962], [7.83, 5.786, 5.65], [5.499, 8.582, 10.264], [1.404, 4.589, 6.514], [0.235, 9.064, 12.693], [1.323, 6.601, 10.085], [8.938, 6.659, 6.505], [8.978, 0.225, 6.733], [4.858, 7.284, 12.35], [2.813, 1.052, 8.812], [7.9, 3.613, 12.343], [2.737, 1.146, 10.418], [0.481, 1.179, 12.85], [3.993, 7.594, 15.219], [2.809, 7.629, 14.161], [8.029, 9.513, 7.29], [7.937, 4.786, 15.288], [9.512, 1.507, 23.331], [4.264, 9.34, 22.23], [0.766, 7.901, 23.754], [6.013, 1.505, 23.332], [0.813, 2.959, 18.394], [9.512, 6.756, 23.33], [4.407, 1.533, 19.416], [2.514, 8.224, 21.938], [7.762, 9.343, 22.233], [2.514, 6.753, 23.327], [0.749, 6.835, 19.883], [0.76, 5.46, 23.697], [0.763, 4.09, 22.228], [9.506, 5.733, 19.585], [7.758, 5.463, 23.703], [2.689, 0.606, 19.657], [0.587, 9.571, 20.087], [7.764, 2.655, 23.757], [2.177, 1.527, 17.72], [6.014, 2.976, 21.942], [3.827, 8.863, 16.261], [7.765, 7.904, 23.758], [4.263, 7.901, 23.756], [7.762, 4.093, 22.231], [9.479, 7.463, 14.372], [7.706, 8.286, 18.07], [5.969, 0.335, 19.684], [9.404, 9.586, 18.115], [2.514, 2.973, 21.936], [4.261, 2.652, 23.756], [2.254, 10.388, 16.444], [7.758, 0.214, 23.706], [9.501, 0.254, 21.746], [7.507, 2.264, 16.451], [6.057, 9.505, 18.159], [0.766, 2.652, 23.755], [2.509, 0.249, 21.745], [2.579, 5.658, 19.686], [7.808, 9.613, 20.115], [4.271, 9.591, 20.135], [6.135, 5.586, 16.107], [2.355, 7.011, 17.928], [5.478, 4.082, 14.776], [7.92, 9.665, 15.864], [0.764, 9.34, 22.229], [9.512, 8.228, 21.942], [6.009, 0.252, 21.746], [0.76, 0.21, 23.698], [4.263, 4.09, 22.229], [2.51, 5.499, 21.744], [0.824, 1.628, 19.891], [7.682, 7.064, 16.331], [6.014, 6.753, 23.33], [6.007, 5.502, 21.744], [5.889, 5.638, 19.55], [5.582, 7.336, 14.92], [9.69, 7.015, 17.866], [4.264, 0.21, 23.701], [7.795, 4.348, 20.033], [6.014, 8.226, 21.942], [4.232, 4.417, 20.063], [9.501, 5.503, 21.745], [7.898, 3.159, 18.218], [9.463, 0.418, 19.649], [9.513, 2.977, 21.942], [2.514, 1.504, 23.329], [0.676, 8.338, 18.465], [4.263, 5.459, 23.7], [5.715, 6.892, 17.839], [7.726, 6.864, 19.533], [0.814, 4.279, 20.022], [9.387, 7.529, 12.033], [9.452, 6.074, 15.926], [5.544, 9.908, 12.548], [4.194, 6.891, 19.827], [6.336, 4.451, 17.825], [7.316, 3.086, 14.138], [0.874, 8.988, 16.383], [4.297, 8.331, 18.396], [7.596, 1.601, 19.448], [8.929, 0.874, 16.002], [1.011, 8.319, 14.419], [1.006, 6.016, 15.788], [8.515, 1.517, 14.221], [9.652, 1.791, 17.945], [2.203, 4.54, 17.759], [7.548, 8.23, 14.624], [2.191, 10.329, 14.397], [2.492, 9.556, 18.343], [5.7, 2.052, 12.923], [9.6, 4.351, 17.991], [4.112, 3.406, 13.415]]}, "structure_after_r2SCAN": {"cell_angstrom": [10.5, 10.5, 29.0], "elements": "Si O O O O O O Si O Si O O Si O Si Si O O O O O O O Si O Si Si Si O Si O O Si O Si O O O Si Si O O O O O O Si Si O O O O O O Si Si O O O O O Si Si O O O O Si O Si O Si O Hf Hf O Hf Hf Hf O O Hf Hf O O Hf Hf O Hf O O O O O O O Hf O Hf Hf O O O Hf O O O O O O Hf O O Hf O O O Hf O O O Hf O O O Hf O Hf O O O O O O O Hf Hf O Hf Hf O O O O Sc Sc O O O Zr O Sc O Zr Sc O O O O Sc O O O O Sc", "tags": "000101010101000101100110101010011100000101101001111000110010110010111110122221212221221211212122211112212211221111111222222112211121212112212111111111111111111111111", "positions_angstrom": [[4.192, 7.309, 6.364], [10.113, 2.678, 7.04], [5.676, 0.878, 5.242], [3.718, 4.942, 12.201], [7.445, 2.252, 6.748], [7.313, 8.063, 12.297], [2.158, 2.069, 6.519], [5.799, 8.452, 11.802], [2.629, 6.923, 6.137], [2.17, 5.767, 16.397], [1.363, 6.406, 8.465], [1.38, 5.091, 10.692], [7.486, 5.762, 8.699], [6.693, 7.176, 8.586], [5.198, 10.013, 6.061], [8.281, 0.343, 9.894], [8.448, 8.192, 6.498], [7.813, 5.112, 10.146], [0.006, 7.464, 10.416], [10.499, 6.681, 6.097], [5.989, 3.708, 5.374], [2.07, 2.499, 11.01], [9.98, 3.449, 10.56], [3.377, 1.341, 7.314], [2.634, 7.18, 10.804], [1.363, 6.176, 6.837], [0.326, 10.386, 11.815], [5.959, 2.256, 6.124], [4.183, 0.982, 10.992], [1.162, 3.162, 7.2], [6.44, 9.789, 7.083], [9.447, 5.583, 12.146], [1.083, 3.588, 10.264], [9.448, 0.02, 10.967], [8.837, 1.728, 7.345], [5.156, 6.067, 6.005], [8.263, 9.516, 8.901], [6.666, 4.734, 7.745], [5.213, 7.354, 9.202], [1.417, 1.542, 14.031], [4.788, 8.552, 5.458], [1.66, 10.415, 10.873], [4.783, 6.033, 10.021], [4.737, 2.256, 7.225], [6.889, 0.682, 10.707], [1.644, 3.34, 8.756], [6.424, 5.077, 6.15], [5.609, 0.793, 11.728], [2.137, 2.981, 14.023], [3.565, 5.965, 15.557], [0.495, 1.207, 15.386], [8.926, 6.031, 8.015], [8.643, 1.626, 8.953], [3.774, 10.405, 6.73], [3.881, 6.293, 11.381], [8.816, 4.401, 11.267], [4.245, 7.67, 7.962], [7.83, 5.786, 5.65], [5.459, 8.613, 10.22], [1.404, 4.589, 6.514], [0.153, 9.026, 12.706], [1.293, 6.594, 10.066], [8.938, 6.659, 6.505], [8.978, 0.225, 6.733], [4.786, 7.306, 12.279], [2.813, 1.052, 8.812], [7.914, 3.517, 12.28], [2.683, 1.092, 10.405], [0.465, 1.176, 12.784], [3.898, 7.532, 14.897], [2.688, 7.716, 13.883], [8.029, 9.513, 7.29], [7.8, 4.632, 15.097], [9.465, 1.405, 22.988], [4.217, 9.238, 21.888], [0.718, 7.799, 23.412], [5.966, 1.403, 22.989], [0.812, 2.873, 18.049], [9.465, 6.654, 22.987], [4.424, 1.433, 19.055], [2.467, 8.121, 21.595], [7.715, 9.241, 21.891], [2.466, 6.651, 22.984], [0.702, 6.759, 19.539], [0.713, 5.358, 23.354], [0.716, 3.987, 21.886], [9.406, 5.696, 19.254], [7.711, 5.361, 23.361], [2.695, 0.528, 19.327], [0.55, 9.484, 19.772], [7.717, 2.553, 23.415], [2.197, 1.455, 17.426], [5.966, 2.873, 21.599], [3.785, 8.774, 15.975], [7.717, 7.802, 23.415], [4.215, 7.799, 23.413], [7.715, 3.991, 21.889], [9.273, 7.315, 14.234], [7.806, 8.359, 17.763], [5.938, 0.206, 19.339], [9.491, 9.664, 17.752], [2.466, 2.871, 21.594], [4.214, 2.55, 23.413], [2.282, 10.341, 16.096], [7.711, 0.112, 23.363], [9.454, 0.152, 21.404], [7.478, 2.114, 16.18], [5.99, 9.304, 17.872], [0.718, 2.549, 23.412], [2.462, 0.147, 21.402], [2.521, 5.581, 19.351], [7.834, 9.488, 19.725], [4.229, 9.516, 19.814], [5.966, 5.443, 15.857], [2.306, 6.925, 17.58], [5.35, 3.922, 14.605], [7.86, 9.487, 15.802], [0.717, 9.237, 21.887], [9.465, 8.126, 21.6], [5.961, 0.15, 21.403], [0.713, 0.108, 23.356], [4.216, 3.988, 21.886], [2.463, 5.397, 21.402], [0.82, 1.55, 19.57], [7.512, 6.91, 16.192], [5.966, 6.651, 22.988], [5.96, 5.4, 21.401], [5.782, 5.533, 19.206], [5.493, 7.234, 14.69], [9.621, 7.071, 17.586], [4.216, 0.108, 23.359], [7.796, 4.243, 19.719], [5.967, 8.124, 21.6], [4.144, 4.308, 19.719], [9.454, 5.401, 21.402], [7.856, 3.091, 17.919], [9.481, 0.411, 19.341], [9.466, 2.875, 21.6], [2.466, 1.402, 22.986], [0.684, 8.291, 18.142], [4.216, 5.357, 23.358], [5.295, 6.557, 17.492], [7.598, 6.75, 19.111], [0.76, 4.183, 19.672], [9.293, 7.484, 11.922], [9.246, 5.884, 15.773], [5.545, 9.878, 12.546], [4.097, 6.827, 19.6], [6.264, 4.289, 17.558], [7.202, 2.898, 13.999], [0.868, 8.953, 16.001], [4.213, 8.204, 18.082], [7.564, 1.486, 19.124], [8.92, 0.722, 15.764], [0.794, 7.904, 14.296], [0.864, 6.03, 15.491], [8.389, 1.251, 14.004], [9.62, 1.814, 17.677], [2.116, 4.462, 17.378], [7.41, 8.106, 14.492], [2.611, 10.91, 14.233], [2.467, 9.478, 18.039], [5.614, 2.013, 12.815], [9.5, 4.396, 17.602], [3.939, 3.375, 13.264]]}, "run_times": ["melt and quench of 2 cells with the learned potential PET-MAD, 64 runs (165 atoms): 1,986 to 4,777 s each on 4 vCPUs (AMD EPYC, Intel Xeon).", "r²SCAN relaxation, 128 runs (165 atoms): 116 to 967 s each on 16 vCPUs (AMD EPYC, Intel Xeon).", "HSE06 single point, 4 runs (165 atoms): 430 to 681 s each on 16 vCPUs (AMD EPYC)."]}